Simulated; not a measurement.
{"formula": "LaRhAsO", "space_group": "P4/nmm", "property": "Bader charges", "method": {"name": "r²SCAN, with Bader's analysis of the density", "program": "our DFT code", "known_error": "In our tests on over 100 crystals, our DFT code's and VASP's mean charges of an element differed by 0.01 e in the median, and by about 0.3 e at most, in perchlorates, where our DFT code's match a calculation with all the electrons."}, "notes": ["A Bader charge is not an oxidation state: in a salt it's usually smaller, and in an alloy it also counts how the atoms share the space.", "Our own script averages the atoms' charges, and gives any maximum of the density on a bond between two like atoms of a non-metal or metalloid to those atoms.", "Electrons between the atoms, as in an electride, count as an atom's unless the density has a maximum there."], "caution": "The crystal's structure or ground state is in some doubt; see the notes after the results.", "values": {"mean_charges_e": {"La": 2.0, "Rh": -0.29, "As": -0.36, "O": -1.35}, "mean_basin_volumes_Å3": {"La": 19.5, "Rh": 18.4, "As": 21.7, "O": 13.4}}, "structure": {"origin_choice": 2, "cell": {"a": 4.124, "c": 8.594}, "sites": [["La", "2c", 0.25, 0.25, 0.3604], ["Rh", "2a", 0.75, 0.25, 0], ["As", "2c", 0.25, 0.25, 0.8476], ["O", "2b", 0.75, 0.25, 0.5]], "relaxed_in": "r²SCAN", "starting_structure": "a calculated one from the Alexandria database"}, "ground_state": {"method": "r²SCAN", "program": "our DFT code", "energy_above_hull_meV_per_atom": 0, "magnetic_order": "ferromagnetic", "kind_of_order_is_decided_in_this_method": false}, "notes_on_the_results": {"notes": ["The remaining notes are on the crystal's structure and ground state.", "The magnetic order is undecided, since the lowest states are too close to rank with confidence. DFT often gives a metal weak moments that the real one lacks, so this one's may not be real."]}, "run_times": {"this_property": ["Our DFT code, r²SCAN single point with Bader charges (8 atoms, 576 k-points, spin-polarised): 54 s on 4 vCPUs (AMD EPYC)."]}}